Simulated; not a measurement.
{"material": "amorphous SiO₂/largely crystalline HfO₂ with an oxide layer of 75% Mg and 25% Ta", "family": "dipole layers between amorphous silica and largely crystalline hafnia", "design": {"dopant": "Mg", "codopant": "Ta", "share": 25}, "added_cations_1e14_per_cm2": {"Mg": 5.44, "Ta": 1.81}, "method": "Learned potentials made this structure. NEP89 quenched the two films, and PET-MAD relaxed them, and then, with every mass set to 25 u, melted the middle of the stack at 5000 K, held it at 3200 K for 4.5 ps, cooled it to 1400 K in 9 ps and then to 100 K, and relaxed it. r²SCAN at 500 eV (PAW, Γ point, dipole correction) then relaxed it for up to 12 steps, towards 0.12 eV/Å. Atoms tagged 0 stayed where the potentials put them, and those tagged 2 moved as one body. The undoped stacks' and crystalline oxides' values were calculated beforehand in the DFT code, with the same PAW files. A threshold shift is the vacuum step of a blank, which is the same stack with a layer of HfO₂, less this stack's.", "check_against_measurements": "This method missed its check: for six elements, differences between mean shifts were 0.32 V off, where 0.25 was allowed and predicting no change gives 0.44. That supports a large change's direction, and not its size. The other quantities are unchecked.", "limits": "There is no silicon channel, gate metal or fixed charge, and the layer was put at the interface by hand. The potentials have no explicit long-range electrostatics. PET-MAD's energies favour large dipoles more than r²SCAN's do, so it probably exaggerates differences between layers. The slab's free faces can set its gap. The melt's height is fixed by an assumed volume for each oxide, which the added thickness mostly repeats.", "note": "This is one small glass. Its step scatters from glass to glass by 0.6 to 1.2 V, depending on the layer, so only the mean of many is a prediction. A state's shares are as the DFT code divides it among the atoms, and another division would give other shares.", "zero_of_the_shifts": "The blank only adds HfO₂ to HfO₂, which should shift nothing, yet its vacuum step lies 0.26 ± 0.05 V from that of the stack with no layer, for an unknown cause. So the zero of these shifts is unsure by about that much, and those from the blank were mostly more negative than the measured ones.", "threshold_shift_of_all_cells_V": {"mean": -0.267, "standard_error": 0.081, "cells": 128, "mean_from_the_stack_with_no_layer": -0.003}, "r2SCAN": {"vacuum_step_hafnia_less_silica_eV": -0.224, "slab_gap_eV": 4.036, "highest_filled_state_shares": {"O": 0.96, "Si": 0.0, "Hf": 0.04, "Mg": 0.0, "Ta": 0.0}, "lowest_empty_state_shares": {"O": 0.5, "Si": 0.1, "Hf": 0.2, "Mg": 0.05, "Ta": 0.15}, "threshold_shift_V": -0.752, "largest_force_left_eV_per_angstrom": 0.06, "dopants": {"Mg": {"effective_coordination_number": 4.58, "oxygen_bond_angstrom": 2.05, "share_of_its_oxygens_on_Si": 0.59, "share_of_its_oxygens_on_Hf": 0.63}, "Ta": {"effective_coordination_number": 4.74, "oxygen_bond_angstrom": 1.929, "share_of_its_oxygens_on_Si": 0.3, "share_of_its_oxygens_on_Hf": 0.7}}, "Si_O_Si_bridges": 40, "oxygens_on_one_Si": 17, "O_O_bonds": 0}, "structure_from_the_learned_potentials": {"cell_angstrom": [10.5, 10.5, 28.0], "elements": "O O O O O O Si O Si Si Si O O O O O Si Si Si O O O O O O Si Si Si O O O Si O O O O Si O O O O Si O O O O Si Si O O Si Si O O Si O O O O O Si Si Si Si O O O Si O O O Si O O Hf O O Hf O Hf O O O Hf O Hf O O O O Hf O Hf Hf Hf Hf O O O O O O Hf O O O Hf O Hf O O O O Hf O O Hf Hf O O O Hf O O Hf O Hf O O O Hf Hf O O O Hf Hf O O O O Hf O O Mg O Ta O Mg O O Mg O Ta O Mg Mg O O O Mg O O", "tags": "1011100110110100010100100110001000010111100100001000111100111110010101012111221222212211122121112112112221111211222212122112211221112212211122211111111111111111111", "positions_angstrom": [[8.143, 2.391, 10.054], [5.072, 6.774, 6.339], [5.92, 5.727, 9.542], [8.185, 4.508, 11.791], [3.061, 8.469, 10.166], [7.881, 7.636, 6.002], [1.552, 8.604, 6.345], [8.509, 1.659, 12.384], [4.435, 5.069, 9.518], [4.148, 9.952, 6.177], [6.124, 8.967, 11.994], [3.551, 5.895, 10.639], [2.979, 3.093, 6.246], [0.578, 1.486, 11.749], [3.766, 5.393, 8.069], [9.77, 1.144, 8.434], [4.413, 2.364, 6.478], [6.366, 6.534, 13.796], [8.202, 1.289, 8.838], [4.396, 3.606, 10.023], [1.189, 4.68, 7.828], [5.832, 3.13, 6.17], [2.197, 10.14, 12.029], [2.469, 7.542, 7.209], [9.342, 5.638, 5.281], [2.39, 7.049, 10.643], [3.439, 9.679, 11.161], [9.357, 4.074, 5.728], [6.7, 7.83, 8.194], [0.802, 9.751, 7.208], [1.199, 6.662, 9.618], [0.252, 5.694, 8.689], [4.373, 0.968, 5.63], [9.897, 6.681, 7.689], [2.63, 5.498, 5.746], [8.15, 6.837, 10.235], [3.447, 0.871, 8.631], [6.704, 7.9, 13.04], [0.592, 10.039, 9.904], [6.956, 10.302, 12.108], [9.768, 6.411, 12.318], [7.42, 2.819, 6.45], [1.883, 1.278, 8.448], [8.418, 3.233, 14.326], [0.444, 3.66, 5.64], [4.423, 2.023, 8.066], [1.805, 4.212, 6.371], [0.62, 0.262, 8.447], [6.121, 2.243, 11.862], [3.784, 10.035, 7.77], [9.432, 7.019, 6.149], [6.34, 7.835, 6.616], [4.577, 9.41, 12.253], [9.876, 4.935, 9.888], [6.683, 7.137, 9.632], [2.149, 7.033, 12.225], [8.34, 2.939, 5.042], [7.462, 1.465, 7.383], [7.705, 5.673, 14.119], [3.818, 0.558, 10.229], [8.55, 1.582, 14.046], [8.987, 5.759, 11.074], [1.74, 5.101, 15.266], [3.541, 6.37, 6.794], [8.438, 3.956, 7.126], [7.4, 0.242, 9.795], [2.795, 9.296, 5.472], [7.327, 1.17, 11.263], [5.598, 9.187, 6.052], [5.983, 8.221, 10.576], [0.24, 7.899, 5.605], [0.641, 10.336, 11.527], [7.611, 3.12, 20.94], [9.246, 8.699, 19.323], [2.525, 6.374, 18.85], [5.504, 5.451, 12.848], [7.61, 10.121, 20.941], [3.772, 1.366, 21.437], [9.14, 7.424, 16.676], [1.107, 6.616, 22.532], [7.655, 1.368, 22.897], [10.139, 6.618, 21.139], [10.138, 3.117, 21.14], [4.426, 4.011, 16.388], [2.402, 4.866, 22.908], [1.107, 3.116, 22.533], [3.308, 4.991, 14.833], [9.99, 1.125, 14.544], [9.786, 10.211, 17.212], [7.654, 4.868, 22.896], [6.362, 3.115, 22.527], [1.882, 10.26, 17.513], [9.024, 4.867, 21.425], [7.656, 4.129, 16.527], [1.947, 3.011, 18.938], [3.822, 10.203, 18.464], [10.461, 1.366, 22.953], [3.407, 1.489, 19.3], [6.664, 7.609, 18.22], [5.215, 1.365, 22.958], [1.037, 3.666, 14.878], [1.5, 5.891, 16.65], [1.108, 10.115, 22.533], [10.46, 4.867, 22.954], [2.361, 6.619, 20.951], [3.542, 4.734, 19.383], [6.734, 3.813, 13.123], [0.912, 4.902, 18.95], [0.81, 0.049, 15.723], [10.137, 10.116, 21.142], [0.87, 6.067, 14.269], [2.713, 3.383, 17.149], [4.885, 10.116, 21.145], [6.361, 6.615, 22.526], [2.402, 1.369, 22.91], [5.214, 8.365, 22.958], [5.316, 7.835, 16.771], [9.025, 1.366, 21.425], [9.506, 4.869, 16.028], [2.36, 3.12, 20.95], [7.612, 6.62, 20.94], [10.132, 5.981, 17.648], [8.449, 5.06, 18.368], [2.402, 8.368, 22.907], [3.774, 8.366, 21.436], [1.042, 7.745, 18.297], [8.235, 8.799, 17.584], [5.214, 4.866, 22.958], [7.654, 8.367, 22.895], [5.74, 0.223, 18.191], [0.392, 9.992, 18.912], [9.709, 4.981, 13.891], [10.46, 8.365, 22.955], [4.886, 3.116, 21.145], [0.13, 3.758, 12.599], [6.362, 10.115, 22.527], [9.025, 8.366, 21.425], [4.835, 1.958, 16.282], [0.53, 1.471, 19.142], [3.64, 8.374, 19.314], [4.886, 6.615, 21.144], [3.772, 4.866, 21.437], [2.36, 10.122, 20.951], [5.964, 4.761, 17.494], [4.237, 2.304, 11.3], [10.264, 9.366, 12.377], [1.436, 2.439, 13.352], [3.792, 6.618, 17.271], [3.422, 5.384, 12.73], [6.037, 3.841, 15.029], [1.147, 8.796, 15.068], [9.646, 2.962, 11.147], [6.785, 9.455, 16.277], [6.35, 0.937, 16.521], [7.604, 2.236, 17.081], [2.203, 8.036, 16.559], [6.79, 5.883, 19.083], [5.546, 6.844, 15.11], [3.958, 9.241, 16.635], [7.219, 0.991, 14.692], [0.633, 7.835, 13.253], [2.985, 3.157, 12.609], [2.053, 1.154, 14.55]]}, "structure_after_r2SCAN": {"cell_angstrom": [10.5, 10.5, 28.0], "elements": "O O O O O O Si O Si Si Si O O O O O Si Si Si O O O O O O Si Si Si O O O Si O O O O Si O O O O Si O O O O Si Si O O Si Si O O Si O O O O O Si Si Si Si O O O Si O O O Si O O Hf O O Hf O Hf O O O Hf O Hf O O O O Hf O Hf Hf Hf Hf O O O O O O Hf O O O Hf O Hf O O O O Hf O O Hf Hf O O O Hf O O Hf O Hf O O O Hf Hf O O O Hf Hf O O O O Hf O O Mg O Ta O Mg O O Mg O Ta O Mg Mg O O O Mg O O", "tags": "1011100110110100010100100110001000010111100100001000111100111110010101012111221222212211122121112112112221111211222212122112211221112212211122211111111111111111111", "positions_angstrom": [[8.07, 2.441, 9.981], [5.072, 6.774, 6.339], [5.882, 5.748, 9.566], [8.1, 4.549, 11.726], [3.024, 8.495, 10.136], [7.881, 7.636, 6.002], [1.552, 8.604, 6.345], [8.453, 1.686, 12.3], [4.402, 5.088, 9.534], [4.148, 9.952, 6.177], [6.062, 8.997, 11.962], [3.504, 5.921, 10.631], [2.979, 3.093, 6.246], [0.531, 1.521, 11.668], [3.766, 5.393, 8.069], [9.77, 1.144, 8.434], [4.413, 2.364, 6.478], [6.301, 6.578, 13.702], [8.202, 1.289, 8.838], [4.324, 3.615, 10.002], [1.189, 4.68, 7.828], [5.832, 3.13, 6.17], [2.141, 10.166, 12.008], [2.469, 7.542, 7.209], [9.342, 5.638, 5.281], [2.354, 7.082, 10.625], [3.387, 9.684, 11.161], [9.357, 4.074, 5.728], [6.7, 7.83, 8.194], [0.802, 9.751, 7.208], [1.181, 6.68, 9.594], [0.252, 5.694, 8.689], [4.373, 0.968, 5.63], [9.897, 6.681, 7.689], [2.63, 5.498, 5.746], [8.12, 6.877, 10.207], [3.447, 0.871, 8.631], [6.725, 7.925, 12.952], [0.583, 10.018, 9.882], [6.823, 10.369, 12.075], [9.703, 6.443, 12.283], [7.42, 2.819, 6.45], [1.883, 1.278, 8.448], [8.331, 3.298, 14.238], [0.444, 3.66, 5.64], [4.423, 2.023, 8.066], [1.805, 4.212, 6.371], [0.62, 0.262, 8.447], [6.052, 2.289, 11.792], [3.784, 10.035, 7.77], [9.432, 7.019, 6.149], [6.34, 7.835, 6.616], [4.501, 9.361, 12.265], [9.847, 4.958, 9.868], [6.645, 7.159, 9.636], [2.086, 7.088, 12.198], [8.34, 2.939, 5.042], [7.462, 1.465, 7.383], [7.609, 5.701, 14.088], [3.8, 0.559, 10.23], [8.466, 1.658, 13.96], [8.936, 5.782, 11.042], [1.643, 5.124, 15.256], [3.541, 6.37, 6.794], [8.438, 3.956, 7.126], [7.422, 0.238, 9.795], [2.795, 9.296, 5.472], [7.252, 1.208, 11.224], [5.598, 9.187, 6.052], [5.925, 8.271, 10.532], [0.24, 7.899, 5.605], [0.59, 10.368, 11.496], [7.339, 3.218, 20.721], [9.038, 8.763, 19.108], [2.357, 6.469, 18.643], [5.445, 5.499, 12.752], [7.339, 10.219, 20.722], [3.5, 1.464, 21.218], [8.952, 7.466, 16.455], [0.835, 6.714, 22.313], [7.383, 1.466, 22.678], [9.867, 6.716, 20.919], [9.866, 3.215, 20.921], [4.3, 4.069, 16.299], [2.13, 4.964, 22.689], [0.836, 3.214, 22.314], [3.201, 5.055, 14.768], [9.921, 1.236, 14.432], [9.638, 10.268, 17.019], [7.382, 4.966, 22.676], [6.09, 3.213, 22.308], [1.727, 10.309, 17.381], [8.753, 4.965, 21.206], [7.531, 4.207, 16.481], [1.698, 3.101, 18.728], [3.68, 10.314, 18.312], [10.189, 1.464, 22.734], [3.188, 1.597, 19.083], [6.494, 7.721, 18.006], [4.943, 1.463, 22.739], [0.909, 3.714, 14.81], [1.365, 5.979, 16.597], [0.836, 10.213, 22.314], [10.188, 4.965, 22.735], [2.089, 6.717, 20.732], [3.352, 4.828, 19.151], [6.646, 3.855, 13.066], [0.707, 4.962, 18.802], [0.694, 0.104, 15.605], [9.865, 10.214, 20.923], [0.793, 6.098, 14.233], [2.504, 3.517, 16.941], [4.614, 10.214, 20.926], [6.089, 6.713, 22.307], [2.13, 1.467, 22.69], [4.942, 8.463, 22.739], [5.163, 7.978, 16.568], [8.753, 1.464, 21.206], [9.391, 4.898, 15.994], [2.088, 3.218, 20.731], [7.34, 6.718, 20.721], [9.961, 6.105, 17.563], [8.273, 5.185, 18.297], [2.13, 8.466, 22.688], [3.502, 8.464, 21.216], [0.835, 7.841, 18.136], [8.09, 8.874, 17.348], [4.942, 4.964, 22.739], [7.382, 8.465, 22.676], [5.626, 0.304, 18.065], [0.208, 10.059, 18.764], [9.633, 5.02, 13.861], [10.188, 8.463, 22.736], [4.614, 3.214, 20.926], [0.026, 3.794, 12.537], [6.09, 10.213, 22.308], [8.753, 8.464, 21.206], [4.659, 2.021, 16.165], [0.315, 1.559, 18.897], [3.413, 8.474, 19.108], [4.614, 6.713, 20.924], [3.5, 4.964, 21.218], [2.088, 10.22, 20.732], [5.813, 4.858, 17.389], [4.149, 2.335, 11.304], [10.184, 9.417, 12.336], [1.339, 2.493, 13.299], [3.638, 6.785, 17.083], [3.346, 5.443, 12.733], [5.917, 3.897, 14.949], [1.032, 8.863, 14.944], [9.568, 2.996, 11.091], [6.629, 9.573, 16.081], [6.197, 1.03, 16.403], [7.452, 2.308, 17.004], [2.084, 8.155, 16.433], [6.568, 6.022, 18.918], [5.394, 6.942, 14.939], [3.834, 9.413, 16.464], [7.112, 1.102, 14.58], [0.528, 7.86, 13.206], [2.9, 3.224, 12.579], [1.98, 1.206, 14.472]]}, "run_times": ["melt and quench of 2 cells with the learned potential PET-MAD, 64 runs (163 atoms): 2,509 to 5,820 s each on 4 vCPUs (AMD EPYC, Intel Xeon).", "r²SCAN relaxation, 128 runs (163 atoms): 96 to 949 s each on 16 vCPUs (AMD EPYC, Intel Xeon).", "HSE06 single point, 4 runs (163 atoms): 372 to 1,101 s each on 16 vCPUs (AMD EPYC, Intel Xeon)."]}